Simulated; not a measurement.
{"formula": "CaMg3(CO3)4", "space_group": "R32", "property": "point defect", "of": {"defect": "La on Ca's site"}, "method": {"name": "HSE06 supercell at one k-point, with the atoms held where r²SCAN left them after a search in PBEsol, and corrected for its size", "program": "VASP 6.6.1, with our DFT code for the band gap and the permittivities, and pydefect 0.10.1 for the correction", "known_error": "Twenty donors' levels were 0.13 eV from measured ones on average, but the eight deeper than 0.1 eV were 0.3 off and the worst 1.2."}, "notes": ["Charges from +2 to −1 were calculated, in a supercell of 80 atoms whose images lie 9.5 Å apart. There, at one mean-value k-point, away from Γ, VASP relaxed twelve defect structures with PBEsol, and then, with r²SCAN, the best at each charge that the defect held. A relaxation stops, often at its first step in the second functional, once it is predicted to gain under 4 meV more in the first or 8 meV in the second, and that gain is counted. One that runs out of steps may have up to 50 meV left. The size correction (after Kumagai and Oba) uses a static permittivity of 7.8 to 8.5 by axis.", "Where La has a partly filled d or f shell, its levels are less sure, since its structures and spins come from semilocal functionals, and a hybrid too can misplace such a shell.", "This La has its usual valence at a charge of +1, so at −1 the last electrons may be trapped on the host's atoms beside it. Only the nearest neighbours are listed, so longer bonds may be left out.", "The remaining notes are on the crystal's structure and ground state.", "The gap in r²SCAN is typically 20 to 30% too narrow, by our tests."], "caution": "Some of these results are doubtful; see the notes after them.", "values": {"host_band_gap_eV": 7.04, "stable_charges": [1, -1], "transition_levels": [{"charges": "+1/-1", "above_valence_band_eV": 5.57, "below_conduction_band_eV": 1.46}]}, "structure": {"cell": {"a": 9.507, "c": 7.773}, "sites": [["Ca", "3a", 0, 0, 0], ["Mg", "9d", 0.5438, 0, 0], ["C", "3b", 0, 0, 0.5], ["C", "9e", 0.4553, 0, 0.5], ["O", "9e", 0.5909, 0, 0.5], ["O", "9e", 0.8649, 0, 0.5], ["O", "18f", 0.0106, 0.2088, 0.1826]], "relaxed_in": "r²SCAN", "starting_structure": "a measured one from the Crystallography Open Database"}, "ground_state": {"method": "r²SCAN", "program": "our DFT code", "energy_above_hull_meV_per_atom": 5, "magnetic_order": "none"}, "notes_on_the_results": {"notes": ["VASP then ran HSE06 on three of the defect's structures and on the perfect cell, with the atoms held. Those are the states that were stable in r²SCAN or might become so, with any other spin that lay lowest in PBEsol but that neither of the two could hold, and the hybrid hasn't tested any other charge. The valence-band top is the perfect cell's highest level, moved by r²SCAN's step from its k-point to the true top, and the gap of 7.0 eV is HSE06's by our DFT code.", "As the Fermi level rises through the gap, the defect's charge goes from +1 to −1. (+1/−1) lies 5.57 eV above the valence-band top and 1.46 eV below the conduction-band bottom. It takes more than one electron at once (negative U), and there the charge 0 lies 0.11 eV higher.", "Counting from the valence-band top, the study from r²SCAN's energies, in the same gap, has (+1/−1) at 5.44 eV.", "At a charge of +1, it has 6 O at 2.47 Å, where Ca had 6 O at 2.40 Å. At a charge of −1, it has 6 O at 2.30 to 2.70 Å and 1 C at 2.46 Å, where Ca had 6 O at 2.40 Å, and lies 0.4 Å off the site.", "HSE06 often makes so wide a gap too narrow, by a few tenths of an eV or, in the widest, by over 2 eV, so levels may lie further from one edge or both than is given, and one just inside the true gap may be missed."]}, "run_times": {"this_property": ["Our DFT code, r²SCAN single point (20 atoms, 54 k-points): 12 s on 4 vCPUs (AMD EPYC).", "Our DFT code, HSE06 single point with band energies (20 atoms, 3×3×3 k-mesh, bands at 4 k-points): 36 s on 16 vCPUs (AMD EPYC).", "Our DFT code, r²SCAN single point with band energies (20 atoms, 100 k-points, bands at 4 k-points): 14 s on 4 vCPUs (AMD EPYC).", "Our DFT code, r²SCAN DFPT Γ-point phonons, permittivity and Born charges with their ground state (20 atoms, 54 k-points, further k-points of its own for the field's response): 31 s on 16 vCPUs (AMD EPYC).", "pydefect, finite-size charge corrections, 14 runs: 2 to 3 s each on 4 vCPUs, summing to 33 s.", "Its runs, timed or not, include those on the perfect crystal, and the semilocal search for the defect's structures."]}}